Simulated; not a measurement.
{"formula": "AgVF6", "space_group": "R-3m", "property": "spin–orbit splittings at the band edges", "method": {"name": "r²SCAN with spin–orbit coupling", "program": "dft", "known_error": "In our tests on 11 semiconductors with no atom heavier than tellurium, r²SCAN's split-off energies were typically 5% under the measured ones (in Carrier and Wei, arXiv:cond-mat/0403409), while its gaps are usually too narrow, and its spin splittings have had only one test against measurement (Sakano et al., arXiv:1205.3005)."}, "notes": ["The bands, and so the gap, were made self-consistent with spin–orbit coupling, with no atom moved.", "The crystal has an inversion, which with time reversal keeps every level twofold, so no band's spins are split.", "Coordinates of k are in the reciprocal axes of the conventional cell.", "The remaining notes are on the crystal's structure and ground state.", "r²SCAN puts Cu's and Ag's filled d levels too high, so such a compound's gap is typically 1 to 2 eV too narrow, and can close."], "caution": "The crystal's structure or ground state is in some doubt; see the notes after the results.", "values": {"r²SCAN_gap_without_the_coupling_eV": 1.66, "r²SCAN_gap_with_the_coupling_eV": 1.47, "valence_top_at": "zone-boundary point k = (0, 1, 0.5)", "conduction_bottom_at": "near k = (0, 0, 1.12)", "valence_spin_splitting_meV": 0, "valence_spin_splitting_coefficient_α_eV_Å": 0, "conduction_spin_splitting_meV": 0, "conduction_spin_splitting_coefficient_α_eV_Å": 0}, "structure": {"cell": {"a": 7.071, "c": 6.917}, "sites": [["Ag", "3a", 0, 0, 0], ["V", "3b", 0, 0, 0.5], ["F", "18h", 0.1178, 0.8822, 0.6514]], "relaxed_in": "r²SCAN", "starting_structure": "a calculated one from the Alexandria database"}, "ground_state": {"method": "r²SCAN", "program": "dft", "energy_above_hull_meV_per_atom": 24, "magnetic_order": "none"}, "notes_on_the_results": {"notes": ["Without the coupling, neither edge is a threefold level that lies clear of the other bands, so no split-off energy is given.", "The remaining notes are on the crystal's structure and ground state.", "The crystal lies 24 meV per atom above another structure of this formula, one from Alexandria in space group R-3."]}, "run_times": {"this_property": ["r²SCAN+SOC single point with band energies (8 atoms, 100 k-points, with a search for the band edges over many further k-points): 21 s on 16 vCPUs (Intel Xeon)."]}}